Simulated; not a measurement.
{"formula": "Al2AmSi2O8", "space_group": "P-3c1", "property": "magnetic ordering temperature, exchange couplings and magnons", "method": {"name": "r²SCAN fit to collinear orders' energies, with a classical Monte Carlo", "program": "The DFT code and UppASD 6.0.2", "known_error": "Our tests had too few crystals with such spins to give its error."}, "notes": ["These values belong to the calculated collinear order, which may well not be the real one, and another order would have others.", "The couplings are from the energies of collinear orders, with the relaxed crystal held. 10 runs were made, in cells of up to 52 atoms. The k-meshes have 24 to 72 points.", "The Curie–Weiss temperature is much rougher than an ordering temperature, and can have the wrong sign where couplings compete.", "With the same couplings, quantum spins S would have mean-field and Curie–Weiss temperatures (S + 1)/S times as large as these classical ones.", "The remaining notes are on the crystal's structure and ground state.", "Nearly all the compounds of Am from which the hull is built are copies of like elements' compounds, so a missing competing phase is likelier than usual.", "A partly filled 5f shell has several states in r²SCAN, and a calculation can end in one that is up to 0.1 eV per atom above the lowest, with another gap and another ranking of the magnetic orders. In our tests against measurement, r²SCAN bound trivalent americium too weakly, by about 0.8 eV for each Am atom, and tetravalent by 0.4. So it can make americium divalent where it really isn't.", "The ground state's moments on americium are the spins alone, without the orbital moments that spin–orbit coupling brings. In trivalent americium, the usual kind, the orbital moment cancels the spin, so americium may really have no moment.", "r²SCAN puts the filled 5f levels of americium too high and the empty ones too low, so the real gap may be much wider than r²SCAN's, as it was by 1.5 to 2 eV in our tests of three dioxides.", "With spin–orbit coupling a gap in r²SCAN is usually too narrow, so it needn't be nearer the real one than the gap without.", "r²SCAN can choose the wrong magnetic order, or give one to a crystal that really has none."], "caution": "The crystal's structure or ground state is in some doubt; see the notes after the results.", "structure": {"cell": {"a": 5.22, "c": 15.267}, "sites": [["Al", "4d", "1/3", "2/3", 0.1449], ["Am", "2b", 0, 0, 0], ["Si", "4d", "1/3", "2/3", 0.3603], ["O", "4d", "1/3", "2/3", 0.2564], ["O", "12g", 0.0122, 0.4152, 0.3989]], "relaxed_in": "r²SCAN", "starting_structure": "a guess, made by putting other elements into another crystal's structure, with its cell estimated from like compounds, by learned potentials and a fit to DFT's volumes"}, "values": {"curie_temperature_K": null}, "ground_state": {"method": "r²SCAN", "program": "dft", "energy_above_hull_meV_per_atom": 1, "magnetic_order": "ferromagnetic", "kind_of_order_is_decided_in_this_method": false}, "notes_on_the_results": {"notes": ["Because of the f moments of Am, none of the figures below is given as a value.", "They are fitted to E = −Σ J e·e over pairs of unit vectors, so a positive J favours parallel spins. There are 3 couplings, out to 9.2 Å, which take in those of longer bonds. The fit has no separate term for one bond within that reach, at 9.04 Å, so its coupling is either missing or taken in by others. The fit misses the energies by 0.00 meV per spin, where those energies span 0.86 meV per spin. The spins are Am 7.0 μB, by the orders' net moments. Spin–orbit coupling is left out, and the functional describes the f moments of Am badly, so what follows may be far from the truth.", "The chief couplings in meV, each with the first atom's number of such neighbours: Am–Am +0.21 (6 at 5.22 Å), 0.00 (2 at 7.63 Å), 0.00 (12 at 9.25 Å).", "All of one atom's couplings add up to: Am +1.29 meV.", "In the model this order is stable against every small turn, so no spiral, canting or other order lies lower.", "In a classical Monte Carlo (UppASD) it orders at 2.9 K, against 5.0 K in mean field. The Curie–Weiss temperature is +5.0 K for these classical spins.", "Magnons, by UppASD's linear spin-wave theory without anisotropy: their band is 0.55 meV wide, and the stiffness D of ħω = Dq² is 1.0 meV Å², the geometric mean of three principal values that run from 0.17 to 2.5. That is an exchange stiffness A of 0.02 pJ/m.", "The remaining notes are on the crystal's structure and ground state.", "The magnetic order is undecided, since the lowest states are too close to rank with confidence.", "The gap depends on the order: in r²SCAN and on the same k-points, another state, with opposed spins and no net moment, has a gap that is 0.11 eV wider."]}, "run_times": {"this_property": ["r²SCAN single point, 10 runs (spin-polarised): from 29 s (26 atoms, 72 k-points) to 3.2 min (52 atoms, 24 k-points) on 16 vCPUs, summing to 14 min.", "UppASD, classical Heisenberg Monte Carlo temperature scan with the model's ground state and spin waves (2 spins and 20 couplings per cell, supercells of some thousands of spins): 24 s on 16 vCPUs (Intel Xeon).", "Together these used 3.7 vCPU-hours."]}}